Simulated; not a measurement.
{"formula": "Zr3Rh2Au3", "space_group": "P-62m", "property": "electric field gradients and quadrupole couplings", "method": {"name": "r²SCAN", "program": "dft", "known_error": "These runs use's own PAW data, which differ from the ground state's."}, "notes": ["The gradients are for atoms at rest. Vzz is the tensor's principal value of largest size. A coupling is the size of eQVzz/h, for the isotope's tabulated quadrupole moment Q (Stone, IAEA, INDC(NDS)-0833, 2021).", "Spin–orbit coupling is left out, which can move the gradients at and beside Au. In our tests it moved some heavy elements' by next to nothing, and Bi's in Bi₂Se₃ by over half."], "caution": "Some of these results are doubtful; see the notes after them.", "structure": {"cell": {"a": 7.204, "c": 3.279}, "sites": [["Zr", "3f", 0.4123, 0, 0], ["Rh", "2d", "1/3", "2/3", 0.5], ["Au", "3g", 0.7705, 0, 0.5]], "relaxed_in": "r²SCAN", "starting_structure": "a calculated one from the Alexandria database"}, "values": {"sites": {"Zr": {"Vzz_1e21_V_per_m2": 5.6, "asymmetry": 0.03, "isotope": "91Zr", "quadrupole_coupling_size_MHz": 23.8, "highest_NQR_line_MHz": 7.15}, "Rh": {"Vzz_1e21_V_per_m2": 12.4, "asymmetry": 0.0}, "Au": {"Vzz_1e21_V_per_m2": 29.1, "asymmetry": 0.14, "Vzz_axis": "along c", "isotope": "197Au", "quadrupole_coupling_size_MHz": 385, "highest_NQR_line_MHz": 193}}}, "ground_state": {"method": "r²SCAN", "program": "dft", "energy_above_hull_meV_per_atom": 8, "magnetic_order": "none"}, "notes_on_the_results": {"notes": ["By Löwdin's projections in the DFT code, Au's d orbitals hold 9.60 electrons, and dxy + dx²−y² − (dxz + dyz)/2 − dz² is −0.05, with z along the axis of Vzz. These counts move charge from anions to cations, so they compare only between sites with like neighbours, and to about 0.03 electron. A positive imbalance makes Vzz more positive, but uneven p orbitals, which aren't counted, often outweigh it.", "The gradient at Au is less sure than the known error says. Those of linear gold(I) were 11 to 38% too small, and those of square-planar gold(III) up to 1.9 mm/s off, most of all where the measured one is near zero.", "At Zr and Rh, a coarser mesh of k-points may change the gradient by up to a quarter, or by 0.04 × 10²¹ V/m² where it is small."]}, "run_times": {"this_property": ["r²SCAN single point with electric field gradients (8 atoms, 3,600 k-points): 61 s on 4 vCPUs (Intel Xeon).", "r²SCAN single point with electric field gradients on a coarser k-mesh as a check (8 atoms, 1,539 k-points): 1.7 min on 4 vCPUs (Intel Xeon).", "r²SCAN single point (8 atoms, 735 k-points): 27 s on 4 vCPUs (AMD EPYC).", "Together these used 13 vCPU-minutes."]}}